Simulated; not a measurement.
{"formula": "SrNb2O4", "space_group": "Pbcm", "property": "doping limits", "method": {"name": "r²SCAN supercells of the charged native defects, at one k-point, corrected for their size, and set against HSE06's band edges", "program": "VASP 6.6.1, with our DFT code for the band edges and the permittivity, and pydefect 0.10.1 for the correction", "known_error": "Where two crystals' limits differed by 0.75 eV or more, the one with the lower value had reached the higher measured carrier density in 26 of 26 p-type pairs, mostly against three oxides, and 36 of 47 n-type ones, and in wide gaps the limits can be too hopeful by 0.7 eV or more."}, "notes": ["The limits are from vacancies of Sr, Nb and O; interstitial Sr, Nb and O; the antisites Sr on Nb, Sr on O, Nb on Sr, Nb on O, O on Sr and O on Nb. Net charges are in brackets, with any spin. The elements' usual charges are no guide here, so each is taken with its electrons paired at growing charges of both signs, up to one that is too great for it, and beyond 4 only as far as its ions' full charges lead. One that involves only Sr keeps its usual charge, though. Unpaired electrons are tried where one of those states has a level for them. A listed state needn't be the defect's stable one anywhere in the gap, and at a high charge may include carriers that the host traps beside it. A defect that rebuilds its bonds in a way that wasn't calculated may cost less, which would make a limit too hopeful. The supercell has 112 atoms, and its images lie 11.8 Å apart. There, at one mean-value k-point, away from Γ, VASP relaxed 183 defect structures with PBEsol, and then, with r²SCAN, each defect's best at each charge that it held. A relaxation stops, often at its first step in the second functional, once it is predicted to gain under 4 meV more in the first or 8 meV in the second, and that gain is counted. One that runs out of steps may have up to 50 meV left. The size correction (after Kumagai and Oba) uses a static permittivity of 8.0 to 14.1 by axis.", "A limit is the Fermi level at which the first of these native defects costs nothing, and says nothing of whether a dopant dissolves or is shallow.", "The remaining notes are on the crystal's structure and ground state.", "The gap in r²SCAN is typically 20 to 30% too narrow, by our tests."], "values": {"host_band_gap_eV": 1.89, "p_type_limit_above_valence_band_eV": -1.83, "n_type_limit_below_conduction_band_eV": 0.39, "growth_for_these_limits": "the best for each doping"}, "structure": {"cell": {"a": 5.092, "b": 12.537, "c": 5.879}, "sites": [["Sr", "4d", 0.1987, 0.0036, 0.25], ["Nb", "4c", 0.3454, 0.25, 0], ["Nb", "4d", 0.1572, 0.7472, 0.25], ["O", "4d", 0.4876, 0.6461, 0.25], ["O", "4d", 0.4886, 0.8507, 0.25], ["O", "8e", 0.0093, 0.1445, 0.5044]], "relaxed_in": "r²SCAN", "starting_structure": "a calculated one from the Materials Project"}, "ground_state": {"method": "r²SCAN", "program": "our DFT code", "energy_above_hull_meV_per_atom": 0, "magnetic_order": "none"}, "notes_on_the_results": {"notes": ["Aligned by the mean electrostatic potential, HSE06's valence-band top lies 0.28 eV below r²SCAN's, and its conduction-band bottom 0.30 eV above r²SCAN's, whose gap is 1.31 eV with the supercell's settings. The chemical potentials are bounded by the crystal's competing phases, calculated in our DFT code with r²SCAN at 0 K, and by O₂ at 1000 K and 1 bar, with free energies from CODATA and the NIST-JANAF tables. Any lower form of its own formula is ignored.", "p-type limit: −1.83 eV, counted from the valence-band top into the gap, and so inside the band. Only with the Fermi level there would interstitial Sr (2+) cost nothing. This is in the growth that favours p-type doping most, with chemical potentials, counted from the elements at 0 K, of −3.10 eV for Sr, −0.62 eV for Nb and −3.97 eV for O, in equilibrium with solid SrNb₈O₁₄ from the Materials Project and solid SrNb₂O₆ from the Materials Project.", "In that growth, with the Fermi level at the valence-band top, the formation energies, in the order in which the donors would pin it, are 3.65 eV for interstitial Sr (2+), 6.46 eV for interstitial Nb (3+), 2.70 eV for Nb on Sr (+, spin 1), 5.46 eV for interstitial Nb (2+, spin 3/2), 5.55 eV for Sr on O (2+), 3.18 eV for the Nb vacancy (+), 5.99 eV for interstitial Nb (+, spin 2), 6.46 eV for Sr on Nb (+), 6.46 eV for Sr on O (+, spin 1/2) and 7.16 eV for Nb on O (+). Where a defect costs more at a greater charge, by these energies it never takes that charge with the Fermi level in the gap. Interstitial Sr (2+) has 6 O at 2.41 to 2.54 Å, and one Sr atom has moved 1.7 Å away from it.", "n-type limit: 0.39 eV, counted from the conduction-band bottom into the gap. With the Fermi level there, the Sr vacancy (2−) costs nothing. This is in the growth that favours n-type doping most, with chemical potentials, counted from the elements at 0 K, of −1.27 eV for Sr, 0.00 eV for Nb and −4.74 eV for O, in equilibrium with elemental Nb and solid Sr₆Nb₂O₁₁ from Alexandria. The limit depends on how stable solid Sr₆Nb₂O₁₁ really is, for which only a predicted structure was used.", "In that growth, with the Fermi level at the conduction-band bottom, the formation energies, in the order in which the acceptors would pin it, are −0.78 eV for the Sr vacancy (2−), 0.53 eV for the O vacancy (2−, spin 1), 1.63 eV for the Nb vacancy (4−, spin 1/2), 1.27 eV for the Nb vacancy (3−), 2.08 eV for O on Sr (4−), 1.15 eV for interstitial O (2−), 0.61 eV for the O vacancy (−, spin 1/2), 1.37 eV for the Nb vacancy (2−, spin 1/2), 2.11 eV for Sr on Nb (3−), 4.02 eV for O on Nb (5−), 4.87 eV for O on Nb (6−, spin 1/2), 5.91 eV for O on Nb (7−), 2.75 eV for O on Sr (3−, spin 1/2), 3.70 eV for O on Nb (4−, spin 1/2), 3.69 eV for O on Nb (3−, spin 1), 2.51 eV for Sr on Nb (2−, spin 1/2), 5.46 eV for interstitial Nb (3−), 7.52 eV for Sr on O (4−), 3.88 eV for Nb on Sr (2−, spin 1/2), 5.88 eV for Nb on O (3−), 4.12 eV for O on Nb (2−, spin 1/2), 2.24 eV for the Nb vacancy (−, spin 1), 5.16 eV for interstitial Nb (2−, spin 1/2), 5.45 eV for Nb on O (2−, spin 1/2), 5.76 eV for Sr on O (2−), 5.98 eV for O on Sr (2−), 3.07 eV for Nb on Sr (−, spin 2), 3.34 eV for Sr on Nb (−, spin 1), 5.15 eV for O on Nb (−), 5.40 eV for Nb on O (−, spin 1) and 5.72 eV for interstitial Nb (−). Where a defect costs more at a greater charge, by these energies it never takes that charge with the Fermi level in the gap. Around the Sr vacancy (2−), its 6 nearest O (at first 2.40 to 2.58 Å away) move about 0.05 Å outwards.", "The Nb vacancy (3+), the Nb vacancy (2+), the O vacancy (2+), the O vacancy (+), interstitial Nb (5+), interstitial Nb (4+), interstitial O (2+), interstitial O (+), Sr on Nb (3+), Sr on Nb (2+), Sr on O (4+), Sr on O (3+), Nb on Sr (3+), Nb on Sr (2+), Nb on O (3+), Nb on O (2+), O on Sr (2+), O on Sr (+), O on Nb (+) and interstitial O (−) are left out, since each doesn't hold that charge here, and takes electrons from the valence band or from distant atoms. The Nb vacancy (5−), the O vacancy (4−), the O vacancy (3−), interstitial O (4−), interstitial O (3−), Sr on O (−), Sr on O (3−), Sr on O (5−) and Nb on Sr (3−) are left out, since each doesn't hold that charge here, and gives electrons to the conduction band or to distant atoms. Whether a defect holds a charge was tested only in PBEsol or r²SCAN, so a state that is left out might be held with the Fermi level between r²SCAN's band edge and HSE06's. The p-type limit lies beyond r²SCAN's own band edge, so such a state could pin the Fermi level sooner. A hole or an electron in a wide orbital that is made of a band's own states is taken to move with that band's edge from r²SCAN to HSE06. The formation energies above include that change, which is 1.21 eV for Sr on O (4−). Far inside a band, a charge state that wasn't calculated can form first. So may one that the defect doesn't hold at the band's edge. Such a limit can therefore be too hopeful, by up to about 1 eV."]}, "run_times": {"this_property": ["Our DFT code, r²SCAN single point (28 atoms, 24 k-points): 16 s on 4 vCPUs (Intel Xeon 6975P-C).", "Our DFT code, HSE06 single point with band energies (28 atoms, 64 k-points, bands at 3 k-points): 2.8 min on 32 vCPUs (AMD EPYC).", "Our DFT code, r²SCAN single point with band energies (28 atoms, 64 k-points, bands at 4 k-points): 27 s on 4 vCPUs (AMD EPYC).", "Our DFT code, r²SCAN DFPT Γ-point phonons, permittivity and Born charges with their ground state (28 atoms, 48 k-points, further k-points of its own for the field's response): 2.4 min on 16 vCPUs (AMD EPYC).", "pydefect, finite-size charge corrections, 243 runs: 2 to 4 s each on 4 vCPUs, summing to 10 min.", "Its runs, timed or not, include those on the perfect crystal, and any on an element, but not those behind its hull of competing phases."]}}